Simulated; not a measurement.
{"formula": "SrAu7In2Si2", "space_group": "C2/m", "property": "Bader charges", "method": {"name": "r²SCAN, with Bader's analysis of the density", "program": "our DFT code", "known_error": "In our tests on over 100 crystals, our DFT code's and VASP's mean charges of an element differed by 0.01 e in the median, and by about 0.3 e at most, in perchlorates, where our DFT code's match a calculation with all the electrons."}, "notes": ["Sites are numbered by element in the order of the structure's list, and are given only where an element's atoms differ by 0.05 e or more.", "A Bader charge is not an oxidation state: in a salt it's usually smaller, and in an alloy it also counts how the atoms share the space.", "Our own script averages the atoms' charges, and gives any maximum of the density on a bond between two like atoms of a non-metal or metalloid to those atoms.", "Electrons between the atoms, as in an electride, count as an atom's unless the density has a maximum there.", "The values leave out spin–orbit coupling."], "structure": {"cell": {"a": 6.848, "b": 6.972, "c": 11.023, "beta": 100.04}, "sites": [["Sr", "2a", 0, 0, 0], ["Au", "2b", 0, 0.5, 0], ["Au", "4i", 0.3628, 0, 0.5799], ["Au", "8j", 0.1152, 0.2977, 0.7793], ["In", "4i", 0.1061, 0, 0.3679], ["Si", "4i", 0.295, 0, 0.7942]], "relaxed_in": "r²SCAN", "starting_structure": "a calculated one from the Alexandria database"}, "values": {"mean_charges_e": {"Sr": 1.5, "Au": -0.71, "In": 0.74, "Si": 0.99}, "charges_of_unlike_sites_e": {"Au1": -0.79, "Au2": -0.51, "Au3": -0.79}, "mean_basin_volumes_Å3": {"Sr": 19.1, "Au": 25.1, "In": 20.8, "Si": 11.4}}, "ground_state": {"method": "r²SCAN", "program": "our DFT code", "energy_above_hull_meV_per_atom": 82, "magnetic_order": "none"}, "run_times": {"this_property": ["Our DFT code, r²SCAN single point with Bader charges (12 atoms, 384 k-points): 19 s on 16 vCPUs (AMD EPYC)."]}}